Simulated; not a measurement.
{"subject": "Diffusion of one Ir adatom on Ir(111) with a quarter monolayer of I", "series": ["Adatoms on Ir(111) with a quarter monolayer of I, in which the adatom changes", "Ir adatoms on Ir(111), with a quarter monolayer of an adsorbate, in which the adsorbate changes"], "substrate": "The cell has Ir₆₄I₄ and one adatom, in 10.84 × 10.84 Å at 60°, and is 24.1 Å high. It was cut from the fcc crystal (a = 3.834 Å in r²SCAN+rVV10), with close-packed rows along x, and its lowest 32 atoms are held. The added element's arrangement is a chosen model, p(2×2) and begun in the fcc hollows, and wasn't compared with others, such as mixed, clustered or misfitted ones. The clean slab was relaxed in each semilocal method, also from one random shake, which found nothing lower by over 0.02 eV. The lowest site's slab was also relaxed without its adatom. That found nothing lower in r²SCAN+rVV10 and RPBE. It ended under that clean slab, by 0.09 eV in PBEsol (with atoms moved by up to 1.6 Å). So there adsorption energies count from that reconstructed layer, which this cell's size may select, and whose arrangement the site may or may not share. The clean surface's other values, the changes from it and the names of places are of the first structure. No other reconstruction was tried, whatever the real face does.", "method": {"r²SCAN+rVV10": "Plane-wave PAW in the DFT code, with a cutoff of 570 eV (the middle of a smooth one), 3 × 3 k-points centred on Γ, Gaussian smearing of 0.15 eV extrapolated to zero, and a dipole correction. Spin is collinear, with a free moment. Each site and saddle is converged to 0.03 eV/Å on DFT's own forces, and each saddle's DFT curvature along its path is negative or nearly zero, unless a doubt says otherwise. Forces had an SCF tolerance of 1e-6 eV an atom, which is looser than the default. Each energy had the default, and the program's search for lower electronic states. In a magnetic slab that search keeps the order of the slab's moments.", "PBEsol": "Converged in the same way at its own lattice constant (-0.1%), with a cutoff of 420 eV. r²SCAN+rVV10's points didn't give its barriers, so it had a search of its own, from those paths.", "RPBE": "Converged in the same way at its own lattice constant (+1.4%), with a cutoff of 420 eV. r²SCAN+rVV10's points didn't give its barriers, so it had a search of its own, from those paths.", "search": "The learned potential PET-MAD-S v1.6.0, corrected to this case's 219 r²SCAN+rVV10 points, proposed the structures. From 10 unlike places it found 20 sites and traced 169 paths between sites. Exchange with the surface's atoms isn't covered. Every energy here is DFT's, but which sites a saddle joins, and the stability of each point in other directions, rest on that corrected potential.", "left_out": "The energies have no zero-point or thermal part, and no spin–orbit coupling. The cell is neutral, and the surface has no defects but those named."}, "known_errors": ["No measurement on a strained, capped, alloyed or partly covered metal was compared. Against 87 measured barriers on flat faces, mostly of metals, r²SCAN+rVV10's median error is 26% (0.08 eV), more often too high than too low, which misses our mark of 20%. Between cases that share an adatom or a substrate and differ by over 0.1 eV, it has the right order in 169 of 186 pairs, with a mean error of 47% of the mean difference. The measurements have errors too, and those of different laboratories sometimes differ severalfold. On the 67 that all three have, the median errors are 25% in r²SCAN+rVV10, 26% in PBEsol and 19% in RPBE.", "Against 26 measured adsorption energies of metal atoms, nearly all on metals, r²SCAN+rVV10's median error is 26% (0.53 eV; always guessing the measured median gives 15%), and it binds too strongly in 21. That misses our mark of 10%.", "A harder search from other starts, begun on another potential, was made for 24 random cases of this sort. It changed none of 31 barriers by over 0.03 eV, and 2 more had a value in only one of the searches. Rearranged structures are only met by chance, and it met one over 0.1 eV below the usual search's lowest in 1 of those cases. In one its lowest site was 1.6 eV (20%) higher.", "In 15 random cases on flat metals, two more layers with a finer k-mesh and more vacuum changed barriers by a mean of 0.01 eV (2% of their mean size) and at most 0.03 eV, and adsorption energies by a mean of 0.04 eV (1% or less of their mean size) and at most 0.14 eV. In 1 case the larger cell gave no barrier. In one more the two cells' lowest sites were unlike structures, 2.8 eV apart.", "In 11 random cases on flat metals, a wider cell changed barriers by a mean of 0.01 eV (3% of their mean size) and at most 0.07 eV, and adsorption energies by a mean of 0.04 eV (1% of their mean size) and at most 0.11 eV. In one more the two cells' lowest sites were unlike structures, 1.1 eV apart."], "meanings": "An adsorption energy is from the clean slab and the free atom, and is negative where the atom binds. A barrier for hopping is the highest saddle on the lowest route that was found from the adatom's lowest site to a copy of it, less that site's energy. A structure counts as rearranged, and not as a site, if an atom of the slab has left its place, or if the adatom lies over 2 Å below where it would touch the slab from above (by covalent radii). The capping I isn't counted in that height, so a site may lie between the caps or under them. At a site the I may have moved to the next hollow, but not off the slab.", "doubts": ["Some of these results are doubtful; see the notes after them."], "energies_eV": {"adsorption energy": {"r²SCAN+rVV10": -5.955, "PBEsol": -6.651, "RPBE": -5.162}, "adsorption energy in the rearranged structure": {"r²SCAN+rVV10": -6.017}}, "not_found": ["PBEsol has no barrier for hopping in the easiest direction, as its search ended with no route whose site and highest saddle it had both matched to converged ones.", "RPBE has no barrier for hopping in the easiest direction, as its search ended with no route whose site and highest saddle it had both matched to converged ones.", "The barrier for hopping in the easiest direction isn't given in r²SCAN+rVV10, as an earlier round of the search had converged a lower route, and which is right wasn't settled."], "agreement_between_methods": ["The adsorption energy spans 1.489 eV among these 3 methods, or 25% of their mean size.", "They agree on the sign of each energy that more than one of them gives."], "sites_and_saddles_in_r²SCAN+rVV10": {"lowest site": {"nearest_neighbours_A": "1 Ir at 2.51, 2 I at 2.56, 1 Ir at 2.66, 1 Ir at 2.68", "height_over_the_clean_slab's_outermost_atom_A": -0.15, "most_displaced_atom_of_the_slab": "I, by 1.59 Å, with its neighbours 1 Ir at 2.73, 1 Ir at 2.74, 1 Ir at 2.76 Å", "adatom's_Bader_charge_e": -0.07, "adatom's_Hirshfeld_moment_muB": 0.0, "change_in_the_work_function_eV": 0.27, "atoms_around_the_adatom_A": "Ir 0.00 0.00 0.00; Ir -1.16 -0.70 -2.11; I 0.61 -2.42 0.57; I -1.86 1.65 0.60; Ir 0.22 1.66 -2.06; Ir 1.53 -0.67 -2.09; Ir -2.52 1.69 -2.03; Ir 0.21 -3.07 -2.04; Ir 2.90 1.69 -2.06"}, "saddle of the hop, whose barrier isn't given": {"nearest_neighbours_A": "1 Ir at 2.50, 1 Ir at 2.52, 1 I at 2.58, 1 I at 2.60", "height_over_the_clean_slab's_outermost_atom_A": -0.19, "most_displaced_atom_of_the_slab": "I, by 2.22 Å, with its neighbours 1 Ir at 2.60, 1 Ir at 2.83, 1 Ir at 2.86 Å", "adatom's_Bader_charge_e": -0.09, "adatom's_Hirshfeld_moment_muB": 0.0, "change_in_the_work_function_eV": 0.18, "adatom's_rough_share_of_the_motion_along_the_path": 0.42, "atoms_around_the_adatom_A": "Ir 0.00 0.00 0.00; Ir -0.68 -1.22 -2.08; Ir 0.75 1.18 -2.09; I 1.31 -2.16 0.52; I -1.21 2.25 0.48; Ir -1.97 1.16 -2.02; Ir 2.07 -1.18 -2.02; Ir -3.33 -1.22 -2.05; Ir 0.72 -3.52 -2.01; Ir -0.65 3.54 -2.02; Ir 3.43 1.16 -2.05"}, "other site 1": {"energy_over_the_lowest_site_eV": 0.021, "nearest_neighbours_A": "1 Ir at 2.50, 2 I at 2.57, 2 Ir at 2.66", "height_over_the_clean_slab's_outermost_atom_A": -0.16, "most_displaced_atom_of_the_slab": "I, by 1.12 Å, with its neighbours 1 Ir at 2.57, 1 Ir at 2.72 Å", "adatom's_Bader_charge_e": -0.06, "adatom's_Hirshfeld_moment_muB": 0.0, "change_in_the_work_function_eV": 0.27, "atoms_around_the_adatom_A": "Ir 0.00 0.00 0.00; Ir 1.18 -0.68 -2.10; I 1.84 1.68 0.61; I -0.52 -2.44 0.61; Ir -1.55 -0.65 -2.06; Ir -0.21 1.68 -2.06; Ir -0.21 -3.04 -2.03; Ir 2.54 1.70 -2.03; Ir -2.88 1.66 -2.07"}, "other site 2": {"energy_over_the_lowest_site_eV": 0.098, "nearest_neighbours_A": "2 I at 2.60, 1 Ir at 2.60, 1 Ir at 2.62, 1 Ir at 2.65, 1 I at 2.70", "height_over_the_clean_slab's_outermost_atom_A": -0.16, "most_displaced_atom_of_the_slab": "I, by 1.84 Å, with its neighbours 2 Ir at 2.70 Å", "adatom's_Bader_charge_e": -0.04, "adatom's_Hirshfeld_moment_muB": 0.0, "change_in_the_work_function_eV": 0.53, "atoms_around_the_adatom_A": "Ir 0.00 0.00 0.00; I -2.39 -0.85 0.55; I 2.36 -0.94 0.58; Ir -0.05 -1.59 -2.06; Ir 1.32 0.80 -2.12; Ir -1.40 0.79 -2.10; I 0.10 2.62 0.65; Ir 2.70 -1.57 -2.02; Ir -0.03 3.16 -2.00; Ir -2.78 -1.58 -2.02"}, "rearranged structure": {"energy_over_the_lowest_site_eV": -0.062, "nearest_neighbours_A": "1 Ir at 2.61, 2 I at 2.62, 2 Ir at 2.63, 1 I at 2.66", "height_over_the_clean_slab's_outermost_atom_A": -0.15, "most_displaced_atom_of_the_slab": "I, by 2.16 Å, with its neighbours 1 Ir at 2.66, 1 Ir at 2.69 Å", "adatom's_Bader_charge_e": -0.04, "adatom's_Hirshfeld_moment_muB": 0.0, "change_in_the_work_function_eV": 0.51, "atoms_around_the_adatom_A": "Ir 0.00 0.00 0.00; Ir -1.34 -0.77 -2.10; I -2.07 1.48 0.59; I 0.25 -2.54 0.59; Ir 1.38 -0.78 -2.10; Ir 0.01 1.59 -2.10; I 2.24 1.29 0.62; Ir 0.02 -3.16 -2.02; Ir 2.74 1.58 -2.00; Ir -2.72 1.59 -2.02"}}, "in_the_other_searches": {"PBEsol": {"lowest site": {"nearest_neighbours_A": "1 Ir at 2.52, 2 I at 2.54, 1 Ir at 2.65, 1 Ir at 2.68", "size_of_the_adatom's_moment_muB": 0.0}}, "RPBE": {"lowest site": {"nearest_neighbours_A": "1 Ir at 2.53, 2 I at 2.59, 2 Ir at 2.70", "size_of_the_adatom's_moment_muB": 0.0}}}, "clean_surface": {"work_function_eV": {"r²SCAN+rVV10": 4.22, "PBEsol": 4.06, "RPBE": 4.12}, "largest_Hirshfeld_moment_of_an_atom_muB": {"r²SCAN+rVV10": 0.29, "PBEsol": 0.0, "RPBE": 0.0}}, "free_atom": {"moment_muB": {"r²SCAN+rVV10": 3.0, "PBEsol": 3.0, "RPBE": 3.0}}, "notes_on_the_results": {"doubts": ["The search in PBEsol and RPBE stopped at its limit of paths or time, with rival routes untraced, so a barrier may be too high.", "The search met a structure in which the atom has gone beneath the surface, or displaced or reacted with its atoms, and which is 0.06 eV lower in r²SCAN+rVV10, 0.09 eV lower in PBEsol and 0.27 eV lower in RPBE. So any barriers are those of a metastable adatom, and the barrier to that structure, which wasn't calculated, may be lower.", "In r²SCAN+rVV10 a path between sites that is lower than the hop leads down into a rearranged structure, on the corrected potential. It wasn't counted as a hop, so the atom may well sink or react before it hops, and no rates are given.", "The clean slab is magnetic in r²SCAN+rVV10 (up to 0.29 μB on an atom), but not in PBEsol and RPBE. That magnetism may be an error of the functional, which its values then carry."]}, "run_times": ["r²SCAN+rVV10 relaxation of a bulk metal in the DFT code (1 atoms): 12 s on 8 vCPUs (AMD EPYC).", "r²SCAN+rVV10 relaxation of a clean slab (68 atoms): 824 s on 16 vCPUs (AMD EPYC).", "search for sites and paths on the learned potential PET-MAD-S v1.6.0 (69 atoms): 1,806 s on 8 vCPUs (AMD EPYC).", "r²SCAN+rVV10 single points that steer the search in the DFT code, 59 runs (69 atoms): 190 to 1,064 s each on 16 vCPUs (AMD EPYC, AMD EPYC 9755, AMD EPYC 9R45, Intel Xeon, Intel Xeon 6975P-C).", "search for sites and paths on the learned potential PET-MAD-S v1.6.0, corrected to the DFT points so far, 30 runs (69 atoms): 1,671 to 15,070 s each on 16 vCPUs (AMD EPYC, Intel Xeon).", "r²SCAN+rVV10 points that settle a minimum, and its search for lower states, in the DFT code, 4 runs (69 atoms): 1,113 to 2,819 s each on 16 vCPUs (AMD EPYC, Intel Xeon).", "r²SCAN+rVV10 points that settle a saddle, and its search for lower states, in the DFT code, 19 runs (69 atoms): 1,220 to 4,785 s each on 16 vCPUs (AMD EPYC, AMD EPYC 9755, AMD EPYC 9R45, Intel Xeon, Intel Xeon 6975P-C).", "r²SCAN+rVV10 single points that steer the search in the DFT code (69 atoms): 26 s on one H100.", "r²SCAN+rVV10 points that settle a minimum, and its search for lower states, in the DFT code (69 atoms): 106 s on one H100.", "r²SCAN+rVV10 single point of a clean slab, with the search for lower states, in the DFT code (68 atoms): 1,442 s on 16 vCPUs (Intel Xeon).", "r²SCAN+rVV10 states of a free atom in the DFT code (1 atoms): 242 s on 8 vCPUs (AMD EPYC).", "PBEsol relaxation of a bulk metal in the DFT code (1 atoms): 8 s on 8 vCPUs (AMD EPYC).", "PBEsol relaxation of a clean slab, 2 runs (68 atoms): 41 to 474 s each on 16 vCPUs (Intel Xeon, Intel Xeon 6975P-C).", "PBEsol single point of a clean slab, with the search for lower states, in the DFT code (68 atoms): 352 s on 16 vCPUs (AMD EPYC).", "PBEsol states of a free atom in the DFT code (1 atoms): 30 s on 8 vCPUs (AMD EPYC).", "PBEsol points that settle a minimum, and its search for lower states, in the DFT code, 7 runs (69 atoms): 33 to 62 s each on one H100.", "PBEsol points that settle a saddle, and its search for lower states, in the DFT code, 10 runs (69 atoms): 32 to 65 s each on one H100.", "PBEsol single points that steer the search in the DFT code, 30 runs (69 atoms): 11 to 29 s each on one H100.", "RPBE relaxation of a bulk metal in the DFT code (1 atoms): 9 s on 8 vCPUs (AMD EPYC).", "RPBE relaxation of a clean slab, 2 runs (68 atoms): 37 to 533 s each on 16 vCPUs (AMD EPYC, Intel Xeon).", "RPBE single point of a clean slab, with the search for lower states, in the DFT code (68 atoms): 428 s on 16 vCPUs (Intel Xeon 6975P-C).", "RPBE states of a free atom in the DFT code (1 atoms): 49 s on 8 vCPUs (AMD EPYC).", "RPBE points that settle a minimum, and its search for lower states, in the DFT code, 10 runs (69 atoms): 30 to 61 s each on one H100.", "RPBE points that settle a saddle, and its search for lower states, in the DFT code, 17 runs (69 atoms): 31 to 80 s each on one H100.", "RPBE single points that steer the search in the DFT code, 31 runs (69 atoms): 11 to 24 s each on one H100.", "r²SCAN+rVV10 relaxation of a clean slab (68 atoms): 16 s on one H100.", "r²SCAN+rVV10 single point of a clean slab, with the search for lower states, in the DFT code (68 atoms): 49 s on one H100.", "PBEsol relaxation of a clean slab (68 atoms): 13 s on one H100.", "PBEsol single point of a clean slab, with the search for lower states, in the DFT code (68 atoms): 19 s on one H100.", "RPBE relaxation of a clean slab (68 atoms): 15 s on one H100.", "RPBE single point of a clean slab, with the search for lower states, in the DFT code (68 atoms): 20 s on one H100."]}